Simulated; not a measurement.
{"formula": "TlB3O6", "space_group": "C2", "property": "band gap", "method": {"name": "HSE06, without phonons or spin–orbit coupling, but for the values that name the coupling", "program": "dft", "known_error": "In our tests on 150 semiconductors to which it gave 1 to 4 eV, HSE06 missed the measured gap by 0.3 eV on average, and was up to about 1 eV too narrow in ionic ones."}, "notes": ["The change that spin–orbit coupling makes to the gap is from HSE06 made self-consistent with it.", "Coordinates of k are in the reciprocal axes of the conventional cell."], "structure": {"cell": {"a": 6.329, "b": 5.948, "c": 6.69, "beta": 95.59}, "sites": [["Tl", "2a", 0, 0, 0], ["B", "2b", 0, 0.8701, 0.5], ["B", "4c", 0.2219, 0.1793, 0.6985], ["O", "4c", 0.0624, 0.0165, 0.6762], ["O", "4c", 0.1772, 0.7338, 0.4602], ["O", "4c", 0.2472, 0.2566, 0.8937]], "relaxed_in": "r²SCAN", "starting_structure": "a calculated one, made by putting other elements into a structure from the Materials Project or the Crystallography Open Database and relaxing it with the learned potential PET-OMat"}, "values": {"band_gap_eV": 3.26, "gap_type": "indirect", "valence_top_at": "zone-boundary point k = (1, 0, 0)", "conduction_bottom_at": "Γ", "least_direct_gap_eV": 3.6, "least_direct_gap_at": "Γ", "band_gap_with_spin_orbit_eV": 3.27, "least_direct_gap_with_spin_orbit_eV": 3.62}, "ground_state": {"method": "r²SCAN", "program": "dft", "energy_above_hull_meV_per_atom": 30, "band_gap_eV": 2.26, "band_gap_with_spin_orbit_eV": 2.27, "magnetic_order": "none"}, "run_times": {"this_property": ["HSE06 single point with band energies, 2 runs (10 atoms): 10 s (30 k-points, bands at 1 k-point) and 16 s (72 k-points, bands at 2 k-points) on 16 vCPUs (Intel Xeon).", "HSE06+SOC single point with band energies (10 atoms, 30 k-points, bands at 1 k-point): 32 s on 16 vCPUs (Intel Xeon).", "Together these used 15 vCPU-minutes."]}}